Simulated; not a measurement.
{"formula": "Ba6Ag5Bi", "space_group": "Immm", "property": "electric field gradients and quadrupole couplings", "method": {"name": "r²SCAN", "program": "dft", "known_error": "In our tests on 74 crystals, 83 quadrupole couplings of various elements lay typically 10% from the measured ones, and within 25% four times in five, though small ones can be far off."}, "notes": ["The gradients are for atoms at rest. Vzz is the tensor's principal value of largest size. A coupling is the size of eQVzz/h, for the isotope's tabulated quadrupole moment Q (Stone, IAEA, INDC(NDS)-0833, 2021, and for Bi arXiv:2503.19488). A site's number counts its element's sites in the structure's order. The gradients are calculated with harder PAW data than usual, which can change the gradients at elements other than Bi by about a tenth.", "Spin–orbit coupling is left out, which can move the gradients at and beside Bi. In our tests it moved some heavy elements' by next to nothing, and Bi's in Bi₂Se₃ by over half."], "caution": "Some of these results are doubtful; see the notes after them.", "structure": {"cell": {"a": 5.823, "b": 8.264, "c": 17.606}, "sites": [["Ba", "4g", 0, 0.2458, 0], ["Ba", "8l", 0, 0.2515, 0.3321], ["Ag", "2b", 0, 0.5, 0.5], ["Ag", "4i", 0, 0, 0.1676], ["Ag", "4j", 0.5, 0, 0.3296], ["Bi", "2c", 0.5, 0.5, 0]], "relaxed_in": "r²SCAN", "starting_structure": "a calculated one from the Alexandria database"}, "values": {"sites": {"Ba1": {"Vzz_1e21_V_per_m2": -3.48, "asymmetry": 0.81, "isotope": "137Ba", "quadrupole_coupling_size_MHz": 19.8, "highest_NQR_line_MHz": 10.9}, "Ba2": {"Vzz_1e21_V_per_m2": -3.27, "asymmetry": 0.36, "isotope": "137Ba", "quadrupole_coupling_size_MHz": 18.7, "highest_NQR_line_MHz": 9.53}, "Ag1": {"Vzz_1e21_V_per_m2": -5.9, "asymmetry": 0.5}, "Ag2": {"Vzz_1e21_V_per_m2": null}, "Ag3": {"Vzz_1e21_V_per_m2": 2.42, "asymmetry": 0.67}, "Bi": {"Vzz_1e21_V_per_m2": -3.44, "asymmetry": 0.76, "Vzz_axis": "along b", "isotope": "209Bi", "quadrupole_coupling_size_MHz": 35.1, "highest_NQR_line_MHz": 5.57}}}, "ground_state": {"method": "r²SCAN", "program": "dft", "energy_above_hull_meV_per_atom": 70, "magnetic_order": "none"}, "notes_on_the_results": {"notes": ["In 10²¹ V/m², Vzz comes out as +0.18 (asymmetry 0.71) at Ag2. That isn't given as a value, since it changes much with the k-points.", "At Bi, a coarser mesh of k-points changes the gradient by 7%.", "By Löwdin's projections, Bi's p orbital along the axis of Vzz holds 1.28 electrons, and the two across it 1.27 each on average. These counts move charge from anions to cations, so they compare only between sites with like neighbours, and to about 0.03 electron. In our tests an imbalance of under 0.2 electron followed the gradient poorly.", "At Ba1, Ba2, Ag1 and Ag3, a coarser mesh of k-points may change the gradient by up to a quarter, or by 0.04 × 10²¹ V/m² where it is small.", "Where the asymmetry is near 1, Vzz's sign and axis say little."]}, "run_times": {"this_property": ["r²SCAN single point with electric field gradients (12 atoms, 480 k-points, 800 eV cutoff): 70 s on 16 vCPUs (AMD EPYC).", "r²SCAN single point with electric field gradients (12 atoms, 192 k-points, 800 eV cutoff): 1.8 min on 4 vCPUs (AMD EPYC).", "r²SCAN single point (12 atoms, 192 k-points): 1.7 min on 4 vCPUs (AMD EPYC).", "Together these used 33 vCPU-minutes."]}}